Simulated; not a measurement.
{"formula": "ZrTeSeS", "space_group": "P2_1/m", "property": "plasma frequency and Fermi velocity", "method": {"name": "r²SCAN+rVV10", "program": "The DFT code and BoltzTraP2 26.3.1", "known_error": "In our tests on 28 metals, its plasma frequencies missed the measured ones by 13% in the median and were mostly too high, most of all in the magnets Fe and FeSn, at 1.7 and 2.6 times the measured."}, "notes": ["BoltzTraP2 interpolated the bands from 5928 irreducible k-points. The sums over the Fermi surface are at 300 K, without spin–orbit coupling. The plasma frequency is Drude's, unscreened. All electrons are taken to have one mean free path λ, which isn't calculated. Correlations that make electrons heavier are left out."], "caution": "Some of these results are doubtful; see the notes after them.", "structure": {"cell": {"a": 5.348, "b": 3.793, "c": 10.307, "beta": 110.14}, "sites": [["Zr", "2e", 0.1514, 0.25, 0.3605], ["Te", "2e", 0.2103, 0.25, 0.8473], ["Se", "2e", 0.7045, 0.25, 0.7935], ["S", "2e", 0.725, 0.25, 0.455]], "relaxed_in": "r²SCAN+rVV10", "starting_structure": "a calculated one from the Open Quantum Materials Database"}, "values": {"plasma_frequency_eV": 0.81, "rms_fermi_velocity_1e5_m_per_s": 3.24, "resistivity_times_mean_free_path_1e-16_ohm_m2": 295, "lowest_plasma_frequency_eV": 0.34, "highest_plasma_frequency_eV": 1.18, "resistivity_times_mean_free_path_along_best_axis_1e-16_ohm_m2": 202, "resistivity_times_mean_free_path_along_worst_axis_1e-16_ohm_m2": 879}, "ground_state": {"method": "r²SCAN+rVV10", "program": "dft", "energy_above_hull_meV_per_atom": 53, "magnetic_order": "none"}, "notes_on_the_results": {"notes": ["The plasma frequency is 1.18 eV along a, 0.70 along b and 0.34 normal to the ab plane, with a root mean square of 0.81. On their own k-mesh, these sums have 0.059 states per eV and atom at the Fermi level.", "The resistivity times λ is 202 × 10⁻¹⁶ Ω m² along a, 245 along b and 879 normal to the ab plane, with a harmonic mean of 295.", "In this method it has few carriers, whose number rests on a slight overlap of the bands, so these figures are only rough.", "The remaining notes are on the crystal's structure and ground state.", "The crystal's relaxation moved far from the starting structure.", "The ground state's bands, in r²SCAN+rVV10, touch or overlap only slightly, and that functional can close a real gap."]}, "run_times": {"this_property": ["r²SCAN+rVV10 single point with band energies, 12 runs (8 atoms, 252 k-points): from 9 s (bands at 116 k-points) to 49 s (bands at 1,976 k-points) on 16 vCPUs (AMD EPYC), summing to 4.7 min.", "BoltzTraP2, band interpolation and Boltzmann transport, 4 runs (8 atoms, 4 bands): from 5 s (116 irreducible k-points) to 26 s (2,178 irreducible k-points) on 4 vCPUs (AMD EPYC), summing to 44 s.", "BoltzTraP2, band interpolation and Boltzmann transport (8 atoms, 4 bands, 5,928 irreducible k-points): 89 s on 32 vCPUs (Intel Xeon).", "Together these used 2.1 vCPU-hours."]}}